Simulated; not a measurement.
{"formula": "C12H30N2O14", "space_group": "P-1", "property": "band gap under pressure", "method": {"name": "r²SCAN+rVV10, from cells of slightly less and more volume with the shape and atoms relaxed, at 0 K", "program": "dft", "known_error": "In our tests of r²SCAN on nine mostly stiff crystals without moments, the gap's dE/d ln V was on average 1.0 eV from the measured one and its dE/dP 7 meV per GPa, though a soft crystal's error per GPa can be many times that."}, "notes": ["Its molecules, chains or layers are only weakly bound to one another, so the modulus, and any slope per GPa, is rough.", "The remaining notes are on the crystal's structure and ground state.", "In a crystal of molecules, the gap in r²SCAN+rVV10 was typically 35 to 45% narrower than by G₀W₀ in our tests."], "caution": "Some of these results are doubtful; see the notes after them.", "values": {"gap_slope_with_pressure_meV_per_GPa": -68.3, "gap_slope_with_log_volume_eV": 0.82, "least_direct_gap_slope_with_log_volume_eV": 0.9, "hydrostatic_bulk_modulus_GPa": 12.0}, "structure": {"cell": {"a": 7.291, "b": 7.565, "c": 9.474, "alpha": 73.29, "beta": 69.88, "gamma": 87.57}, "sites": [["C", "2i", 0.03, 0.1108, 0.2609], ["C", "2i", 0.0404, 0.726, 0.6798], ["C", "2i", 0.0763, 0.1314, 0.8084], ["C", "2i", 0.2507, 0.2019, 0.8306], ["C", "2i", 0.2556, 0.648, 0.4576], ["C", "2i", 0.4086, 0.726, 0.2988], ["H", "2i", 0.0548, 0.875, 0.0886], ["H", "2i", 0.0582, 0.0007, 0.3544], ["H", "2i", 0.0516, 0.2271, 0.7054], ["H", "2i", 0.0794, 0.3315, 0.3419], ["H", "2i", 0.0844, 0.6191, 0.7658], ["H", "2i", 0.1264, 0.6, 0.441], ["H", "2i", 0.1683, 0.1524, 0.1616], ["H", "2i", 0.2179, 0.3263, 0.8698], ["H", "2i", 0.2931, 0.0962, 0.9183], ["H", "2i", 0.308, 0.5294, 0.5289], ["H", "2i", 0.3108, 0.0148, 0.4735], ["H", "2i", 0.3664, 0.8567, 0.2344], ["H", "2i", 0.3743, 0.1611, 0.5399], ["H", "2i", 0.4243, 0.6277, 0.2311], ["H", "2i", 0.4888, 0.2495, 0.3079], ["O", "2i", 0.1144, 0.9547, 0.7846], ["O", "2i", 0.2024, 0.7869, 0.5359], ["O", "2i", 0.2687, 0.5725, 0.0365], ["O", "2i", 0.3462, 0.1462, 0.4495], ["O", "2i", 0.4113, 0.6458, 0.7844], ["O", "2i", 0.4094, 0.2444, 0.6838], ["O", "2i", 0.4684, 0.8178, 0.9176], ["N", "2i", 0.3816, 0.6818, 0.9205]], "relaxed_in": "r²SCAN+rVV10", "starting_structure": "a measured one from the Crystallography Open Database"}, "ground_state": {"method": "r²SCAN+rVV10", "program": "dft", "energy_above_hull_meV_per_atom": 354, "band_gap_eV": 3.72, "magnetic_order": "none"}, "notes_on_the_results": {"notes": ["With 2% less and more volume (steps of 0.02 in ln V), and the shape and atoms relaxed, the pressure changes by +0.26 and −0.22 GPa, which is a bulk modulus of 12.0 GPa. Each 1% of volume changes a by 0.38%, b by 0.42% and c by 0.28%, and the angles too.", "The r²SCAN+rVV10 gap changes by −16 meV when squeezed and by +17 meV when stretched, so dE/d ln V is 0.82 eV and dE/dP is −68.3 meV per GPa.", "The least direct gap changes by −18 meV when squeezed and by +18 meV when stretched, so its dE/d ln V is 0.90 eV and its dE/dP is −75.1 meV per GPa.", "A slope of under 1 eV in the volume is within the method's error, so even its sign is unsure.", "The remaining notes are on the crystal's structure and ground state.", "Its volume ends 7% smaller than in the measured structure from which it began. The calculation leaves out thermal and zero-point expansion."]}, "run_times": {"this_property": ["r²SCAN+rVV10 relaxation in a fixed cell, 11 runs (58 atoms, 96 k-points): from 31 s (1 step) to 2.1 min (10 steps) on 16 vCPUs (Intel Xeon), summing to 14 min.", "r²SCAN+rVV10 single point with band energies, 3 runs (58 atoms, bands at 56 k-points): from 20 s (3×3×3 k-mesh) to 27 s (36 k-points) on 16 vCPUs (Intel Xeon), summing to 68 s.", "Together these used 3.9 vCPU-hours."]}}